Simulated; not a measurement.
{"formula": "C22H42Cl4N4Pd", "space_group": "C2/m", "property": "spin–orbit splittings at the band edges", "method": {"name": "r²SCAN with spin–orbit coupling", "program": "dft", "known_error": "In our tests on 11 semiconductors with no atom heavier than tellurium, r²SCAN's split-off energies were typically 5% under the measured ones (in Carrier and Wei, arXiv:cond-mat/0403409), while its gaps are usually too narrow, and its spin splittings have had only one test against measurement (Sakano et al., arXiv:1205.3005)."}, "notes": ["The bands, and so the gap, were made self-consistent with spin–orbit coupling, with no atom moved.", "The crystal has an inversion, which with time reversal keeps every level twofold, so no band's spins are split.", "Coordinates of k are in the reciprocal axes of the conventional cell.", "The remaining notes are on the crystal's structure and ground state.", "In a crystal of molecules, the gap in r²SCAN+rVV10 was typically 35 to 45% narrower than by G₀W₀ in our tests."], "structure": {"cell": {"a": 17.115, "b": 9.28, "c": 10.402, "beta": 126.04}, "sites": [["N", "4i", 0.212, 0, 0.7009], ["N", "4i", 0.3062, 0, 0.6257], ["H", "4i", 0.0767, 0, 0.4671], ["H", "4i", 0.1952, 0, 0.3718], ["H", "4i", 0.2319, 0, 0.0453], ["H", "4i", 0.366, 0, 0.8735], ["H", "4i", 0.4545, 0, 0.2104], ["H", "8j", 0.0112, 0.403, 0.1403], ["H", "8j", 0.0494, 0.3625, 0.4653], ["H", "8j", 0.0548, 0.1403, 0.6333], ["H", "8j", 0.0857, 0.1389, 0.829], ["H", "8j", 0.1084, 0.2689, 0.3963], ["H", "8j", 0.1595, 0.2317, 0.7878], ["H", "8j", 0.1773, 0.3599, 0.5824], ["H", "8j", 0.1956, 0.4038, -0.0037], ["Pd", "2a", 0, 0, 0], ["C", "4i", 0.1542, 0, 0.5371], ["C", "4i", 0.175, 0, 0.8001], ["C", "4i", 0.2129, 0, 0.4898], ["C", "4i", 0.2601, 0, 0.9745], ["C", "4i", 0.304, 0, 0.7517], ["C", "4i", 0.3932, 0, 0.6257], ["C", "4i", 0.4841, 0, 0.7957], ["C", "8j", 0.1115, 0.364, 0.4607], ["C", "8j", 0.1148, 0.1362, 0.7595], ["Cl", "8j", 0.1189, 0.1766, 0.1222]], "relaxed_in": "r²SCAN+rVV10", "starting_structure": "a measured one from the Crystallography Open Database"}, "values": {"r²SCAN_gap_without_the_coupling_eV": 2.23, "r²SCAN_gap_with_the_coupling_eV": 2.15, "valence_top_at": "Γ", "conduction_bottom_at": "zone-boundary point k = (1, 0, 0)", "valence_spin_splitting_meV": 0, "valence_spin_splitting_coefficient_α_eV_Å": 0, "conduction_spin_splitting_meV": 0, "conduction_spin_splitting_coefficient_α_eV_Å": 0}, "ground_state": {"method": "r²SCAN+rVV10", "program": "dft", "energy_above_hull_meV_per_atom": 129, "magnetic_order": "none"}, "notes_on_the_results": {"notes": ["Without the coupling, the valence edge at the zone-boundary point k = (0, 0, 0.5) has three levels within 250 meV. With it, the second pair of levels there lies 80 meV lower than the first, and the third 368 meV lower. The closest fit to one threefold level has a split-off energy of 238 meV. That doesn't count as a value, since without the coupling another level lies only 78 meV beyond them, and may be among those pairs.", "Without the coupling, the conduction edge isn't a threefold level that lies clear of the other bands, so it gets no split-off energy."]}, "run_times": {"this_property": ["r²SCAN single point, 2 runs (73 atoms): 11 s (16 k-points) and 12 s (72 k-points) on 16 vCPUs.", "r²SCAN single point with band energies, 2 runs (73 atoms, 16 k-points): 21 s (bands at 59 k-points) and 41 s (bands at 74 k-points) on 16 vCPUs.", "r²SCAN+SOC single point with band energies (73 atoms, 16 k-points, with a search for the band edges over many further k-points): 71 s on 16 vCPUs (Intel Xeon).", "Together these used 42 vCPU-minutes."]}}